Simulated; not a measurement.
{"fragment": "CH3CHC", "formula": "C3H4", "face": "tetragonal MoSi₂(112)", "about": "Part of a network of reactions for the thermal atomic layer deposition of MoSi2 on itself. The slab was cut from the crystal at rev-vdW-DF2's lattice (a = 3.215, c = 7.867 Å), and is 8.3 Å thick, with its lowest 57% of atoms held and Si outermost. In rev-vdW-DF2 it had the lowest surface energy of 19 endings of 9 low-index faces that aren't polar, each in its smallest cell, at chemical potentials midway between those of the film's equilibria with its two neighbouring solids. In rev-vdW-DF2's tests of this slab with Cl, CO and an adatom, a finer k-mesh than the energies' moved an energy of adsorption by up to 0.02 eV (1.8%), a wider cell (where the site was the same) by 0.03 eV (2.3%), and more held layers by 0.09 eV (7.4%), where the percentages are of those energies' mean size. Its outer atoms shift off their symmetric places, in patterns that lie within 0.02 eV a cell of one another. The film is taken to be this form of the crystal, though it may grow in another, or be amorphous.", "method": "Plane-wave PAW DFT. rev-vdW-DF2 made the structures and vibrations, from starts that learned potentials proposed, and r²SCAN+rVV10, optB88-vdW and RPBE are single points on those structures. optB88-vdW is close kin to rev-vdW-DF2, so their agreement shows little, and RPBE has no dispersion, so it binds large fragments too weakly. A star marks what is adsorbed. Each fragment is alone in its cell on a clean face, where a film that grows is crowded and rough. Energies are electronic, with no zero-point energy unless they say so. The slab is Mo24Si60, with its lowest 48 atoms held, in a cell of 1.24 nm² by 25 Å, with a dipole correction. Its k-mesh is 2×2 shifted for structures and 3×3 for energies, which are extrapolated from a Gaussian smearing of 0.2 eV. Each energy had a search for lower electronic states. rev-vdW-DF2's also tested for a magnet, and the other methods have spin only where it found one. Free molecules and solids were relaxed in rev-vdW-DF2 too, in cells and meshes of their own, and each method has one cutoff for them and the slab. Atoms count as bonded within 1.22 times the sum of their covalent radii plus 0.1 Å, and hollows of different stacking aren't told apart. Wavenumbers are with the slab held still, so by the reduced mass the stretch of a bond to one of its atoms is too low, by up to about half where that atom is much the lighter.", "search": "The learned potential PET-MAD relaxed 112 starts, which were made by docking it at random sites. It then tried 64 changes to the lowest. Another learned potential relaxed 144 more starts. DFT relaxed 4 of the proposed structures.", "known_errors": ["Against 9 binding energies of H, O and small molecules on Ru, Rh and Ir, derived from measurements, the mean absolute error was 0.33 eV (29% of the mean size) in rev-vdW-DF2, 0.49 (43%) in r²SCAN+rVV10, 0.33 (29%) in optB88-vdW and 0.29 (25%) in RPBE. In rev-vdW-DF2, all of them were too strong. RPBE's error is mostly that of NH₃ and two alkanes, which it binds too weakly or not at all. In rev-vdW-DF2, 7 differences between them of over 0.2 eV (0.61 on average) were 25% off, and 100% had the right sign. So rev-vdW-DF2 missed our pass mark (0.2 eV and 25%, with differences under 50% off and 85% right in sign). Trends between faces are barely tested. No measured case had a halogen, a precursor or a large ligand, or was on Mo or a compound.", "A random 75 early fragments were searched again, about three times as hard and from another seed. In rev-vdW-DF2 that found a state over 0.1 eV lower (3% of a mean formation energy) in 6 of them, by at most 0.8 eV. The larger ones among them had had about 50 to 65 starts on PET-MAD, where later ones have 112."], "formation_energy_eV": {"reaction": "3 CH4(g) → CH3CHC* + 4 H2(g)", "rev-vdW-DF2": 2.54, "r²SCAN+rVV10": 2.85, "optB88-vdW": 2.52, "RPBE": 3.55, "range": "1.03 eV, 36% of their mean size (0.33 eV without RPBE)", "signs": "agree"}, "in_rev-vdW-DF2": {"bonded": "C to 1 Mo and 2 Si; C to 1 Mo", "bonds_to_the_slab_Å": {"C1–Si(s)": [1.86, 1.89], "C1–Mo(s)": [2.28], "C2–Mo(s)": [2.56]}, "own_bonds_Å": {"C1–C2": 1.41, "C2–H3": 1.1, "C2–C4": 1.51, "C4–H5": 1.1, "C4–H6": 1.1, "C4–H7": 1.1}, "bader_charge_e": -1.53, "bader_charges_e": {"C1": -1.52, "C2": -0.1, "H3": 0.03, "C4": 0.03, "H5": 0.01, "H6": 0.0, "H7": 0.02}, "work_function_eV": {"clean": 4.58, "with_it": 4.22}, "d_band_centre_of_the_bonded_atoms_when_clean_eV": -0.28, "largest_move_of_a_slab_atom_Å": 0.61, "wavenumbers_cm-1": "115 128 196 271 302 424 516 691 870 904 1010 1071 1243 1354 1374 1417 1436 2919 2969 2978 3008", "poses_and_their_eV_above_it_on_the_structures_mesh": [["C to 1 Mo and 2 Si; C to 1 Mo", 0.0], ["C to 1 Mo and 2 Si; C to 1 Mo", 0.04], ["C to 1 Mo and 2 Si; C to 1 Si", 0.21], ["C to 1 Mo and 2 Si; C to 1 Si", 0.29]], "structure_Å": "C1 0.00 0.00 0.64; C2 -1.05 -0.59 1.37; H3 -1.02 -1.68 1.50; C4 -1.81 0.14 2.45; H5 -1.91 1.22 2.24; H6 -2.82 -0.27 2.61; H7 -1.26 0.04 3.40; Mo(s) -1.46 -0.09 -1.11; Si(s) 1.14 -1.00 -0.44; Si(s) 0.06 1.82 0.14"}, "doubts": ["Some of these results are doubtful; see the notes after them."], "notes_on_the_results": {"doubts": ["It moves distant atoms of the slab by up to 0.44 Å, so its energy may include a change of the face itself."]}, "run_times": ["a search for a fragment's poses with the learned potential PET-MAD (91 atoms): 1,022 s on 16 vCPUs (AMD EPYC).", "relaxations with a learned potential, and not DFT (91 atoms): 27 s on one shared H100.", "rev-vdW-DF2 relaxation of a slab, 5 runs (84 to 91 atoms): 23 to 159 s each on 16 vCPUs (AMD EPYC).", "rev-vdW-DF2 single point on a slab, with a search for lower electronic states, 3 runs (84 to 91 atoms): 16 to 318 s each on 16 vCPUs (AMD EPYC).", "r²SCAN+rVV10 single point on a slab, with a search for lower electronic states, 2 runs (84 to 91 atoms): 92 to 174 s each on 16 vCPUs (AMD EPYC).", "optB88-vdW single point on a slab, with a search for lower electronic states, 2 runs (84 to 91 atoms): 29 to 64 s each on 16 vCPUs (AMD EPYC).", "RPBE single point on a slab, with a search for lower electronic states, 2 runs (84 to 91 atoms): 41 to 49 s each on 16 vCPUs (AMD EPYC).", "rev-vdW-DF2 force constants of an adsorbate by finite differences in the DFT code, 2 runs (91 atoms): 246 to 384 s each on 16 vCPUs (AMD EPYC)."]}